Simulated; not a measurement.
{"material": "amorphous SiO₂/largely crystalline HfO₂ with an oxide layer of 75% Ti and 25% Bi", "family": "dipole layers between amorphous silica and largely crystalline hafnia", "design": {"dopant": "Ti", "codopant": "Bi", "share": 25}, "added_cations_1e14_per_cm2": {"Bi": 1.81, "Ti": 5.44}, "method": "Learned potentials made this structure. NEP89 quenched the two films, and PET-MAD relaxed them, and then, with every mass set to 25 u, melted the middle of the stack at 5000 K, held it at 3200 K for 4.5 ps, cooled it to 1400 K in 9 ps and then to 100 K, and relaxed it. r²SCAN at 500 eV (PAW, Γ point, dipole correction) then relaxed it for up to 12 steps, towards 0.12 eV/Å. Atoms tagged 0 stayed where the potentials put them, and those tagged 2 moved as one body. The undoped stacks' and crystalline oxides' values were calculated beforehand in the DFT code, with the same PAW files. A threshold shift is the vacuum step of a blank, which is the same stack with a layer of HfO₂, less this stack's.", "check_against_measurements": "This method missed its check: for six elements, differences between mean shifts were 0.32 V off, where 0.25 was allowed and predicting no change gives 0.44. That supports a large change's direction, and not its size. The other quantities are unchecked. No measured shift was compared for Bi. Measured with Ti alone, in other stacks: about +0.25 V for 1 nm of its oxide (Maeng et al., Applied Physics Letters 96, 082905, 2010).", "limits": "There is no silicon channel, gate metal or fixed charge, and the layer was put at the interface by hand. The potentials have no explicit long-range electrostatics. PET-MAD's energies favour large dipoles more than r²SCAN's do, so it probably exaggerates differences between layers. The slab's free faces can set its gap. The melt's height is fixed by an assumed volume for each oxide, which the added thickness mostly repeats.", "note": "This is one small glass. Its step scatters from glass to glass by 0.6 to 1.2 V, depending on the layer, so only the mean of many is a prediction. A state's shares are as the DFT code divides it among the atoms, and another division would give other shares.", "zero_of_the_shifts": "The blank only adds HfO₂ to HfO₂, which should shift nothing, yet its vacuum step lies 0.26 ± 0.05 V from that of the stack with no layer, for an unknown cause. So the zero of these shifts is unsure by about that much, and those from the blank were mostly more negative than the measured ones.", "threshold_shift_of_all_cells_V": {"mean": -0.28, "standard_error": 0.057, "cells": 126, "mean_from_the_stack_with_no_layer": -0.018}, "r2SCAN": {"vacuum_step_hafnia_less_silica_eV": -1.557, "slab_gap_eV": 3.534, "highest_filled_state_shares": {"O": 0.94, "Si": 0.0, "Hf": 0.05, "Ti": 0.0, "Bi": 0.01}, "lowest_empty_state_shares": {"O": 0.2, "Si": 0.0, "Hf": 0.04, "Ti": 0.76, "Bi": 0.0}, "threshold_shift_V": -0.123, "largest_force_left_eV_per_angstrom": 0.306, "dopants": {"Bi": {"effective_coordination_number": 3.52, "oxygen_bond_angstrom": 2.177, "share_of_its_oxygens_on_Si": 0.5, "share_of_its_oxygens_on_Hf": 0.33}, "Ti": {"effective_coordination_number": 4.38, "oxygen_bond_angstrom": 1.868, "share_of_its_oxygens_on_Si": 0.19, "share_of_its_oxygens_on_Hf": 0.73}}, "Si_O_Si_bridges": 42, "oxygens_on_one_Si": 12, "O_O_bonds": 0}, "structure_from_the_learned_potentials": {"cell_angstrom": [10.5, 10.5, 29.0], "elements": "O O Si O O Si O Si Si O O O Si O O O O O O O O O O Si O O O O O Si Si O Si Si O O O O Si O O O O Si Si O Si Si Si O O Si Si O Si O O O Si O O O Si O Si O O Si O O O Si O O Hf O O O Hf O Hf O O O O O O Hf O O Hf O O O O O Hf O Hf O Hf O Hf O Hf Hf O Hf Hf Hf O Hf O O Hf O O Hf O Hf O Hf O O O O O O O O Hf Hf O Hf O O O O Hf O Hf O O O Ti Ti O O O O O Ti Ti O Bi O O O O Ti O Bi O Ti O O O", "tags": "10111001000001111011110001100110010111100010001010000010110100100001101012122121121112211211112112221122221222212121212211221221111211122221121211111111111111111111111", "positions_angstrom": [[6.453, 6.908, 10.884], [4.267, 9.809, 8.726], [1.934, 2.004, 11.439], [10.286, 5.319, 12.489], [0.698, 3.061, 11.286], [1.011, 0.326, 6.679], [6.202, 9.382, 6.805], [7.492, 0.085, 12.204], [4.406, 6.244, 7.147], [1.91, 1.123, 5.577], [3.037, 5.492, 7.538], [6.726, 3.792, 5.118], [10.164, 8.204, 6.566], [1.163, 6.584, 9.886], [8.674, 0.462, 13.272], [3.32, 9.202, 18.236], [8.656, 3.666, 11.277], [7.624, 4.59, 7.536], [2.645, 9.283, 10.551], [6.123, 10.34, 13.003], [1.278, 0.91, 12.42], [2.49, 1.269, 10.057], [8.337, 10.475, 7.796], [10.288, 6.881, 9.107], [7.386, 8.302, 8.844], [2.123, 4.183, 9.344], [7.814, 9.23, 11.312], [5.408, 3.419, 7.399], [9.9, 5.67, 8.101], [3.047, 8.78, 12.049], [4.92, 6.51, 11.295], [10.489, 1.35, 7.384], [3.357, 1.663, 6.104], [2.346, 5.548, 10.232], [8.288, 2.269, 6.464], [3.803, 6.264, 10.104], [3.237, 2.836, 12.077], [3.213, 4.4, 14.231], [7.679, 7.899, 10.381], [9.252, 4.658, 5.614], [2.946, 2.609, 7.385], [0.332, 9.541, 5.953], [4.31, 7.777, 12.096], [2.288, 4.052, 7.713], [7.985, 3.82, 6.146], [8.599, 2.178, 9.1], [7.753, 2.699, 10.372], [4.647, 9.438, 7.185], [2.796, 10.326, 9.311], [0.233, 6.815, 5.931], [1.908, 10.267, 7.903], [6.268, 4.406, 8.389], [8.918, 1.454, 7.702], [4.84, 5.424, 5.782], [3.436, 4.377, 12.65], [10.433, 8.205, 8.18], [1.396, 6.527, 14.836], [6.53, 3.661, 9.799], [7.622, 9.087, 7.459], [9.123, 7.12, 10.247], [4.16, 0.255, 6.332], [5.475, 5.844, 8.356], [10.008, 3.758, 12.169], [4.175, 7.852, 6.938], [10.364, 5.351, 6.569], [8.543, 8.26, 6.406], [1.026, 4.237, 6.712], [5.905, 5.952, 16.41], [4.843, 5.123, 12.194], [4.233, 2.712, 5.188], [7.263, 1.395, 11.201], [5.255, 3.833, 5.803], [8.92, 3.576, 16.281], [6.708, 0.656, 23.822], [6.79, 2.321, 19.799], [6.711, 4.155, 23.832], [1.457, 0.653, 23.823], [9.554, 7.566, 16.551], [2.752, 9.396, 23.454], [5.822, 6.573, 17.967], [6.861, 6.021, 19.703], [9.478, 2.403, 22.063], [5.879, 9.546, 18.122], [6.938, 1.932, 15.238], [5.526, 0.624, 20.19], [9.15, 7.655, 23.875], [6.756, 5.902, 21.87], [8.981, 1.744, 14.781], [8.175, 3.162, 18.668], [6.753, 9.405, 21.865], [1.825, 5.755, 19.704], [0.368, 0.635, 20.232], [0.396, 7.649, 20.213], [5.531, 7.672, 20.155], [6.757, 2.412, 21.868], [8.125, 0.688, 19.908], [9.882, 4.212, 18.057], [1.505, 5.899, 21.87], [2.755, 2.399, 23.456], [6.709, 7.656, 23.824], [7.046, 9.39, 19.784], [0.494, 5.937, 18.179], [8.004, 9.402, 23.449], [4.225, 9.398, 22.063], [0.091, 0.653, 22.349], [8.005, 2.401, 23.453], [3.094, 6.228, 17.96], [8.005, 5.902, 23.455], [2.754, 5.897, 23.458], [0.09, 7.652, 22.349], [3.898, 7.649, 23.88], [4.332, 0.532, 18.376], [3.903, 4.148, 23.882], [8.411, 9.309, 18.236], [5.339, 7.65, 22.352], [8.499, 5.713, 18.552], [4.227, 5.9, 22.07], [9.633, 0.476, 18.522], [1.456, 7.649, 23.825], [0.094, 4.153, 22.353], [5.986, 4.195, 20.171], [1.79, 9.356, 19.781], [9.149, 0.65, 23.874], [9.476, 9.403, 22.057], [1.47, 3.952, 16.482], [3.897, 0.644, 23.876], [1.507, 2.409, 21.869], [0.335, 2.24, 18.146], [8.102, 7.653, 20.069], [2.879, 1.868, 17.79], [2.674, 5.494, 15.85], [5.344, 4.152, 22.357], [0.26, 4.103, 20.07], [1.772, 2.369, 19.718], [2.822, 4.04, 19.775], [4.23, 2.402, 22.069], [1.503, 9.4, 21.866], [9.153, 4.15, 23.876], [5.339, 0.65, 22.35], [9.545, 7.677, 13.768], [9.612, 7.569, 18.582], [1.46, 4.152, 23.831], [2.292, 5.247, 11.846], [9.477, 5.902, 22.066], [6.816, 10.44, 16.666], [1.623, 2.145, 16.433], [5.962, 1.856, 17.976], [2.604, 1.338, 15.101], [7.135, 6.532, 15.554], [9.766, 3.045, 13.59], [2.913, 0.615, 19.926], [4.145, 7.582, 18.653], [0.522, 6.785, 13.267], [2.938, 7.54, 20.072], [4.863, 1.095, 14.129], [1.653, 8.092, 12.562], [5.042, 0.205, 16.091], [3.378, 9.922, 13.187], [6.132, 4.358, 16.648], [8.443, 7.761, 15.249], [4.5, 6.298, 15.734], [1.427, 10.307, 14.135], [8.35, 1.075, 16.981], [7.261, 2.956, 16.827], [0.443, 9.408, 18.292], [0.156, 1.14, 15.711], [7.537, 9.361, 15.483]]}, "structure_after_r2SCAN": {"cell_angstrom": [10.5, 10.5, 29.0], "elements": "O O Si O O Si O Si Si O O O Si O O O O O O O O O O Si O O O O O Si Si O Si Si O O O O Si O O O O Si Si O Si Si Si O O Si Si O Si O O O Si O O O Si O Si O O Si O O O Si O O Hf O O O Hf O Hf O O O O O O Hf O O Hf O O O O O Hf O Hf O Hf O Hf O Hf Hf O Hf Hf Hf O Hf O O Hf O O Hf O Hf O Hf O O O O O O O O Hf Hf O Hf O O O O Hf O Hf O O O Ti Ti O O O O O Ti Ti O Bi O O O O Ti O Bi O Ti O O O", "tags": "10111001000001111011110001100110010111100010001010000010110100100001101012122121121112211211112112221122221222212121212211221221111211122221121211111111111111111111111", "positions_angstrom": [[6.41, 6.779, 10.861], [4.267, 9.809, 8.726], [1.863, 1.926, 11.262], [10.137, 5.066, 12.387], [0.603, 2.947, 11.106], [1.011, 0.326, 6.679], [6.202, 9.382, 6.805], [7.223, -0.01, 12.022], [4.406, 6.244, 7.147], [1.91, 1.123, 5.577], [3.037, 5.492, 7.538], [6.726, 3.792, 5.118], [10.164, 8.204, 6.566], [1.152, 6.574, 9.889], [8.387, 0.428, 13.071], [2.896, 9.036, 17.806], [8.497, 3.292, 11.468], [7.624, 4.59, 7.536], [2.629, 9.227, 10.492], [5.815, 10.26, 12.754], [1.188, 0.712, 12.063], [2.553, 1.262, 9.935], [8.337, 10.475, 7.796], [10.288, 6.881, 9.107], [7.386, 8.302, 8.844], [2.086, 4.153, 9.331], [7.677, 9.094, 11.304], [5.408, 3.419, 7.399], [9.9, 5.67, 8.101], [2.943, 8.644, 11.976], [4.872, 6.407, 11.3], [10.489, 1.35, 7.384], [3.357, 1.663, 6.104], [2.302, 5.502, 10.221], [8.288, 2.269, 6.464], [3.774, 6.164, 10.099], [3.12, 2.755, 11.974], [3.016, 4.18, 14.168], [7.622, 7.794, 10.353], [9.252, 4.658, 5.614], [2.946, 2.609, 7.385], [0.332, 9.541, 5.953], [4.242, 7.688, 12.067], [2.288, 4.052, 7.713], [7.985, 3.82, 6.146], [8.599, 2.178, 9.1], [7.637, 2.562, 10.334], [4.647, 9.438, 7.185], [2.802, 10.291, 9.282], [0.233, 6.815, 5.931], [1.908, 10.267, 7.903], [6.268, 4.406, 8.389], [8.918, 1.454, 7.702], [4.84, 5.424, 5.782], [3.315, 4.269, 12.605], [10.433, 8.205, 8.18], [1.098, 6.399, 14.627], [6.522, 3.655, 9.795], [7.622, 9.087, 7.459], [9.099, 7.064, 10.236], [4.16, 0.255, 6.332], [5.475, 5.844, 8.356], [9.961, 3.488, 12.134], [4.175, 7.852, 6.938], [10.364, 5.351, 6.569], [8.543, 8.26, 6.406], [1.026, 4.237, 6.712], [5.503, 5.817, 15.994], [4.734, 5.027, 12.207], [4.233, 2.712, 5.188], [6.997, 1.2, 10.919], [5.255, 3.833, 5.803], [8.532, 3.401, 15.927], [6.365, 0.441, 23.403], [6.452, 2.129, 19.374], [6.368, 3.94, 23.413], [1.113, 0.439, 23.404], [9.13, 7.247, 16.127], [2.409, 9.181, 23.035], [5.533, 6.455, 17.54], [6.499, 5.817, 19.286], [9.135, 2.189, 21.644], [5.421, 9.231, 17.813], [6.607, 2.154, 14.686], [5.203, 0.4, 19.78], [8.806, 7.441, 23.456], [6.413, 5.687, 21.451], [8.662, 1.687, 14.58], [7.822, 2.934, 18.238], [6.41, 9.19, 21.446], [1.489, 5.579, 19.321], [-0.0, 0.386, 19.762], [0.048, 7.449, 19.796], [5.181, 7.444, 19.771], [6.414, 2.197, 21.449], [7.786, 0.466, 19.374], [9.531, 4.03, 17.66], [1.161, 5.685, 21.451], [2.412, 2.184, 23.037], [6.365, 7.442, 23.405], [6.701, 9.2, 19.388], [0.159, 5.78, 17.783], [7.661, 9.187, 23.03], [3.881, 9.183, 21.644], [-0.253, 0.438, 21.93], [7.662, 2.187, 23.034], [2.799, 6.026, 17.646], [7.662, 5.688, 23.036], [2.41, 5.682, 23.039], [-0.253, 7.438, 21.93], [3.555, 7.435, 23.462], [3.998, 0.355, 17.992], [3.56, 3.933, 23.463], [7.96, 9.095, 17.686], [4.996, 7.435, 21.934], [8.15, 5.494, 18.178], [3.884, 5.685, 21.651], [9.295, 0.303, 17.949], [1.113, 7.434, 23.406], [-0.25, 3.938, 21.934], [5.652, 4.005, 19.765], [1.397, 9.184, 19.352], [8.806, 0.435, 23.455], [9.133, 9.189, 21.638], [1.024, 3.802, 16.214], [3.554, 0.43, 23.457], [1.164, 2.194, 21.45], [-0.057, 2.098, 17.843], [7.759, 7.48, 19.624], [2.472, 1.66, 17.414], [2.33, 5.349, 15.659], [5.001, 3.937, 21.938], [-0.075, 3.945, 19.69], [1.424, 2.184, 19.338], [2.471, 3.846, 19.384], [3.886, 2.187, 21.65], [1.16, 9.186, 21.448], [8.809, 3.936, 23.457], [4.995, 0.435, 21.932], [9.329, 7.48, 13.361], [9.253, 7.35, 18.157], [1.117, 3.937, 23.412], [2.183, 5.183, 11.827], [9.134, 5.688, 21.647], [6.564, 9.869, 16.332], [1.198, 1.984, 16.12], [5.451, 1.847, 17.645], [2.137, 1.227, 14.771], [6.744, 6.206, 15.041], [9.989, 2.724, 13.555], [2.575, 0.424, 19.54], [3.82, 7.469, 18.277], [0.355, 6.612, 12.999], [2.599, 7.405, 19.68], [4.571, 0.976, 13.895], [1.515, 7.956, 12.378], [4.868, 0.029, 15.806], [3.131, 9.745, 13.184], [5.613, 4.221, 16.293], [8.111, 7.39, 14.752], [4.102, 6.303, 15.395], [1.054, 10.162, 13.794], [7.734, 0.828, 16.484], [6.738, 2.813, 16.402], [0.011, 9.174, 17.855], [-0.325, 0.826, 15.714], [7.196, 8.971, 14.965]]}, "run_times": ["melt and quench of 2 cells with the learned potential PET-MAD, 64 runs (167 atoms): 2,158 to 6,281 s each on 4 vCPUs (AMD EPYC, Intel Xeon).", "r²SCAN relaxation, 128 runs (167 atoms): 103 to 1,185 s each on 16 vCPUs (AMD EPYC, Intel Xeon).", "HSE06 single point, 4 runs (167 atoms): 488 to 725 s each on 16 vCPUs (AMD EPYC, Intel Xeon)."]}